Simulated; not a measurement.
{"subject": "Diffusion of Sn along the coincidence interface of Ir(111) with β-Si3N4(0001)", "series": ["Solutes and the host's own atoms diffusing along the coincidence interface of Ir(111) with β-Si3N4(0001), in which the moving element changes", "Diffusion of Sn along interfaces of Ir (fcc), in which the liner or cap changes"], "method": "Plane-wave PAW r²SCAN, at a cutoff of 570 eV, with no spin–orbit coupling, zero-point energy, tunnelling or entropy. The periodic cell has 293 sites and one defect, 13.6 Å from its images. Its size is fixed, as are the atoms at its second interface, 10.9 Å away through the Ir and 12.0 Å on the other side. The perfect crystal's cell has 108 sites, and meshes that are about as dense. A learned potential proposed the defect's forms and the hops between them, some of several atoms at once, from 4.4 Å into the Ir, where heights are negative, to 1.0 Å beyond the interface. The guest wasn't tried on the sites of the Si3N4 or inside that, where it may lie lower. An optimiser of ours then relaxed on r²SCAN's forces the forms that might be lowest, and the forms and saddles of the lowest routes, aiming at 0.03 eV/Å, on 2 k-points and with a Gaussian smearing of 0.25 eV. Those runs had no spin. It passed by those of the host's hops that the potential, corrected by the case's DFT results, put about 0.3 eV or more under their route's top. Hops in which atoms pass from site to site in a ring round the cell were left out. Each relaxed hop was traced from end to end, in steps that move no atom by more than about 1 Å, so a short one may have no points but its ends and its top. No frequencies were calculated. Each energy is a single point on 16 k-points, with a search for lower electronic states, extrapolated from a smearing of 0.15 eV. There the program solves a few k-points and interpolates to the rest, and the search's trials take a coarser mesh. The other methods are such single points on r²SCAN's deciding structures, on 16 k-points, scaled to their own volume of Ir: PBEsol (480 eV, lengths × 0.9959) and RPBE (480 eV, lengths × 1.011). Lengths, charges and moments are r²SCAN's. A route is a chain of hops that carries Sn on without end, at least partly along the named direction, and its migration barrier is its highest point over that defect's lowest form. A guest and its vacancy or extra atom travel together, within about half the cell's width, so routes on which they part are left out. Each activation energy counts from the lowest state in its own cell, so where the interface binds the mover it can have a higher one than the crystal and still carry more. An activation energy adds the cost of forming that defect from the lowest state of Sn in the same cell, with the host's atoms taken from or given to the perfect crystal.", "known_errors": "In random cases without a gap, a second search, twice as hard and on another potential, changed the easiest direction's value by 0.03 eV on average (2% of the mean value), and by over 0.1 eV in 4 of 32, and the other direction's by 0.02 eV on average (1% of the mean value), and by over 0.1 eV in 3 of 32. In tests, mostly of metals' grain boundaries, a new search in a cell of about twice the area changed the easiest direction's value by 0.15 eV on average (8% of the mean value), and by over 0.1 eV in 7 of 12, and the other direction's by 0.13 eV on average (6% of the mean value), and by over 0.1 eV in 3 of 11. One ordered boundary or interface at 0 K isn't a real one, which is more disordered and has many routes.", "lab_check": "This sort missed its lab check, of activation energies along wires' interfaces. Differences between liners or caps were off by 0.39 eV, or 128% of their measured size. Real liners and caps are often amorphous, and ours are crystals.", "clean_interface": {"method": "r²SCAN", "surface_cells_of_wire_and_partner": [25, 3], "angle_between_their_shortest_lattice_vectors_deg": 30.0, "wire_strain_percent": 0, "partner_principal_strains_percent": [3.2, 3.2], "wire_thickness_A": 10.9, "partner_thickness_A": 12.0, "wire_atoms_in_a_full_layer": 25, "wire_atoms_added_at_the_interface": 0, "wires_outer_layers": [{"atoms": 25, "spacing_from_the_partners_first_layer_A": 2.03}], "pairs_across_the_interface": {"Ir-N": {"shortest_A": 2.04, "within_2.54_A": {"pairs_per_nm2": 9.4, "mean_A": 2.15}}, "Ir-Si": {"shortest_A": 2.26, "within_3.02_A": {"pairs_per_nm2": 13.7, "mean_A": 2.55}}}, "work_of_parting_one_layer_within_the_wire_J_m2": 4.24, "found_by": "learned potentials' searches over translations and the number of the wire's atoms, with the lowest forms relaxed in r²SCAN. The orientation and termination were chosen, and the interface was kept sharp."}, "in_the_perfect_crystal": [{"defect": "Sn on a site", "searched": {"PET-MAD": {"starts": 5, "forms": 1}, "r²SCAN": {"forms": 1}}, "forms": [{"form": "A", "Sn": {"neighbours_A": {"Ir": [2.76, 2.76, 2.76, 2.76, 2.76, 2.76, 2.76, 2.76, 2.76, 2.76, 2.76, 2.76]}, "next_atom_beyond_those_A": 3.84, "Voronoi_volume_A3": 14.9, "from_the_nearest_Ir_site_A": 0.0, "Bader_charge_e": 1.2}, "over_the_lowest_form_eV": {"r²SCAN": 0.0}}], "lowest_form_over_the_lowest_state_of_Sn_here_eV": {"r²SCAN": 0.0, "PBEsol": 0.0, "RPBE": 0.0}}, {"defect": "Sn in place of Ir, with one Ir vacancy", "searched": {"PET-MAD": {"starts": 20, "forms": 4, "paths": 8}, "r²SCAN": {"forms": 2, "paths": 2}}, "forms": [{"form": "A", "Sn": {"neighbours_A": {"Ir": [2.68, 2.68, 2.68, 2.68, 2.76, 2.76, 2.85, 2.85, 2.85, 2.85, 2.92]}, "next_atom_beyond_those_A": 3.67, "Voronoi_volume_A3": 16.5, "from_the_nearest_Ir_site_A": 0.2, "Bader_charge_e": 1.15}, "emptiest_Ir_site_before_it_was_emptied": {"neighbours_A": {"Ir": [2.72, 2.72, 2.72, 2.72, 2.72, 2.72, 2.72, 2.72, 2.72, 2.72, 2.72, 2.72]}, "next_atom_beyond_those_A": 3.84, "Voronoi_volume_A3": 14.2}, "nearest_atom_to_that_site_now_A": 2.52, "Sn_to_that_A": 2.52, "over_the_lowest_form_eV": {"r²SCAN": 0.0}}, {"form": "B", "Sn": {"neighbours_A": {"Ir": [2.75, 2.76, 2.76, 2.76, 2.76, 2.77, 2.77, 2.77, 2.77, 2.77, 2.78, 2.78]}, "next_atom_beyond_those_A": 3.83, "Voronoi_volume_A3": 15.0, "from_the_nearest_Ir_site_A": 0.01, "Bader_charge_e": 1.18}, "emptiest_Ir_site_before_it_was_emptied": {"neighbours_A": {"Ir": [2.72, 2.72, 2.72, 2.72, 2.72, 2.72, 2.72, 2.72, 2.72, 2.72, 2.72, 2.72]}, "next_atom_beyond_those_A": 3.84, "Voronoi_volume_A3": 14.2}, "nearest_atom_to_that_site_now_A": 2.64, "Sn_to_that_A": 4.7, "over_the_lowest_form_eV": {"r²SCAN": 0.46}}], "lowest_form_over_the_lowest_state_of_Sn_here_eV": {"r²SCAN": 1.21, "PBEsol": 1.41, "RPBE": 1.12}, "main_hops": [{"hop": 1, "between_forms": ["A", "A"], "atoms_that_move_A": [["Sn", 2.32]], "Sn_at_the_top": {"neighbours_A": {"Ir": [2.5, 2.51, 2.51, 2.51]}, "next_atom_beyond_those_A": 3.02, "Voronoi_volume_A3": 18.4, "Bader_charge_e": 1.15}, "top_over_its_two_ends_eV": {"r²SCAN": [0.81, 0.81]}, "top_over_the_lowest_form_eV": {"r²SCAN": 0.81}}, {"hop": 2, "between_forms": ["A", "B"], "atoms_that_move_A": [["Ir", 2.61]], "Ir_at_the_top": {"neighbours_A": {"Ir": [2.48, 2.49, 2.49, 2.5, 2.87, 2.91, 2.94, 2.95]}, "next_atom_beyond_those_A": 3.42, "Voronoi_volume_A3": 17.7, "Bader_charge_e": 0.06}, "top_over_its_two_ends_eV": {"r²SCAN": [2.67, 2.21]}, "top_over_the_lowest_form_eV": {"r²SCAN": 2.67}}], "lowest_route_in_any_direction": {"hops_in_a_repeat": 7, "repeat_A": 2.72, "highest_hop": 2, "migration_barrier_eV": {"r²SCAN": 2.67, "PBEsol": 2.8, "RPBE": 2.5}}}, {"defect": "Sn as an interstitial, or on a site beside an interstitial Ir atom", "not_calculated": "The learned potential put this defect's forms, and any routes that it found, over 1 eV above another's."}], "at_the_interface": [{"defect": "Sn on a site", "searched": {"PET-MAD": {"starts": 66, "forms": 50}, "r²SCAN": {"forms": 5}}, "forms": [{"form": "A", "Sn": {"height_A": -0.84, "neighbours_A": {"Ir": [2.64, 2.65, 2.78, 2.79, 2.8, 2.87, 2.9, 2.91, 2.92], "N": [2.96, 3.19]}, "next_atom_beyond_those_A": 3.43, "Voronoi_volume_A3": 17.5, "from_the_nearest_Ir_site_A": 0.27, "Bader_charge_e": 1.03}, "over_the_lowest_form_eV": {"r²SCAN": 0.0}}, {"form": "B", "Sn": {"height_A": -0.59, "neighbours_A": {"N": [2.11]}, "next_atom_beyond_those_A": 2.69, "Voronoi_volume_A3": 16.4, "from_the_nearest_Ir_site_A": 0.31, "Bader_charge_e": 1.29}, "over_the_lowest_form_eV": {"r²SCAN": 0.01}}, {"form": "C", "Sn": {"height_A": -0.66, "neighbours_A": {"N": [2.34], "Ir": [2.69, 2.69, 2.78, 2.81, 2.82, 2.93, 3.03, 3.03, 3.06]}, "next_atom_beyond_those_A": 3.2, "Voronoi_volume_A3": 16.7, "from_the_nearest_Ir_site_A": 0.31, "Bader_charge_e": 1.18}, "over_the_lowest_form_eV": {"r²SCAN": 0.06}}], "lowest_form_over_the_lowest_state_of_Sn_here_eV": {"r²SCAN": 0.0, "PBEsol": 0.0, "RPBE": 0.0}}, {"defect": "Sn in place of Ir, with one Ir vacancy", "searched": {"PET-MAD": {"starts": 422, "forms": 409, "paths": 603}, "r²SCAN": {"forms": 27, "paths": 14, "further_tops_looked_at": 10}}, "forms": [{"form": "A", "Sn": {"height_A": -0.78, "neighbours_A": {"N": [2.6, 3.15], "Ir": [2.64, 2.67, 2.71, 2.83, 2.86, 2.97, 2.99, 3.06]}, "next_atom_beyond_those_A": 3.41, "Voronoi_volume_A3": 18.2, "from_the_nearest_Ir_site_A": 0.37, "Bader_charge_e": 1.06}, "emptiest_Ir_site_before_it_was_emptied": {"height_A": -1.05, "neighbours_A": {"N": [2.25, 3.08], "Si": [2.55, 2.7], "Ir": [2.67, 2.67, 2.7, 2.7, 2.72, 2.74, 2.77, 2.79, 2.83]}, "next_atom_beyond_those_A": 3.4, "Voronoi_volume_A3": 13.7}, "nearest_atom_to_that_site_now_A": 2.18, "Sn_to_that_A": 2.67, "over_the_lowest_form_eV": {"r²SCAN": 0.0}}, {"form": "B", "Sn": {"height_A": -0.95, "neighbours_A": {"N": [2.16, 2.96], "Ir": [2.59, 2.62, 2.74, 2.78, 2.81, 2.81, 2.83, 2.96], "Si": [2.68]}, "next_atom_beyond_those_A": 3.12, "Voronoi_volume_A3": 14.8, "from_the_nearest_Ir_site_A": 0.08, "Bader_charge_e": 1.25}, "emptiest_Ir_site_before_it_was_emptied": {"height_A": -1.27, "neighbours_A": {"Si": [2.26], "Ir": [2.55, 2.6, 2.64, 2.66, 2.67, 2.67, 2.68, 2.74, 2.85], "N": [2.89, 2.95]}, "next_atom_beyond_those_A": 3.65, "Voronoi_volume_A3": 13.4}, "nearest_atom_to_that_site_now_A": 2.09, "Sn_to_that_A": 2.73, "over_the_lowest_form_eV": {"r²SCAN": 1.17}}, {"form": "C", "Sn": {"height_A": -0.9, "neighbours_A": {"N": [2.13]}, "next_atom_beyond_those_A": 2.61, "Voronoi_volume_A3": 14.7, "from_the_nearest_Ir_site_A": 0.13, "Bader_charge_e": 1.25}, "emptiest_Ir_site_before_it_was_emptied": {"height_A": -1.05, "neighbours_A": {"N": [2.25, 3.08], "Si": [2.55, 2.7], "Ir": [2.67, 2.67, 2.7, 2.7, 2.72, 2.74, 2.77, 2.79, 2.83]}, "next_atom_beyond_those_A": 3.4, "Voronoi_volume_A3": 13.7}, "nearest_atom_to_that_site_now_A": 2.16, "Sn_to_that_A": 2.87, "over_the_lowest_form_eV": {"r²SCAN": 1.37}}, {"form": "D", "Sn": {"height_A": -0.43, "neighbours_A": {"N": [2.25, 2.31], "Ir": [2.49, 2.57]}, "next_atom_beyond_those_A": 2.87, "Voronoi_volume_A3": 16.9, "from_the_nearest_Ir_site_A": 1.3, "Bader_charge_e": 1.4}, "emptiest_Ir_site_before_it_was_emptied": {"height_A": -1.01, "neighbours_A": {"N": [2.1]}, "next_atom_beyond_those_A": 2.59, "Voronoi_volume_A3": 13.6}, "nearest_atom_to_that_site_now_A": 1.68, "Sn_to_that_A": 1.68, "over_the_lowest_form_eV": {"r²SCAN": 1.96}}, {"form": "E", "Sn": {"height_A": -1.0, "neighbours_A": {"N": [2.16]}, "next_atom_beyond_those_A": 2.65, "Voronoi_volume_A3": 15.4, "from_the_nearest_Ir_site_A": 0.01, "Bader_charge_e": 1.25}, "emptiest_Ir_site_before_it_was_emptied": {"height_A": -3.26, "neighbours_A": {"Ir": [2.69, 2.7, 2.7, 2.71, 2.71, 2.71, 2.71, 2.72, 2.72, 2.73, 2.75, 2.83]}, "next_atom_beyond_those_A": 3.73, "Voronoi_volume_A3": 14.3}, "nearest_atom_to_that_site_now_A": 2.66, "Sn_to_that_A": 2.84, "over_the_lowest_form_eV": {"r²SCAN": 2.34}}], "lowest_form_over_the_lowest_state_of_Sn_here_eV": {"r²SCAN": 0.18, "PBEsol": 0.29, "RPBE": 0.17}, "main_hops": [{"hop": 1, "between_forms": ["one that isn't listed", "one that isn't listed"], "atoms_that_move_A": [["Ir", 2.9]], "Ir_at_the_top": {"height_A": -2.1, "neighbours_A": {"Ir": [2.55, 2.59, 2.61, 2.79, 2.83, 2.91, 3.06], "Sn": [2.59]}, "next_atom_beyond_those_A": 3.38, "Voronoi_volume_A3": 18.3, "Bader_charge_e": -0.15}, "top_over_the_lowest_form_eV": {"r²SCAN": 3.54}}, {"hop": 2, "between_forms": ["one that isn't listed", "one that isn't listed"], "atoms_that_move_A": [["Ir", 2.84]], "Ir_at_the_top": {"height_A": -0.91, "neighbours_A": {"Si": [2.27, 2.75], "N": [2.31], "Sn": [2.49], "Ir": [2.54, 2.54]}, "next_atom_beyond_those_A": 2.89, "Voronoi_volume_A3": 16.4, "Bader_charge_e": -0.64}, "top_over_the_lowest_form_eV": {"r²SCAN": 3.59}}, {"hop": 3, "between_forms": ["D", "B"], "atoms_that_move_A": [["Ir", 2.37], ["Sn", 1.6]], "Sn_at_the_top": {"height_A": -0.8, "neighbours_A": {"N": [2.09]}, "next_atom_beyond_those_A": 2.55, "Voronoi_volume_A3": 15.4, "Bader_charge_e": 1.23}, "top_over_its_two_ends_eV": {"r²SCAN": [1.63, 2.43]}, "top_over_the_lowest_form_eV": {"r²SCAN": 3.59}}, {"hop": 4, "between_forms": ["E", "C"], "atoms_that_move_A": [["Ir", 2.68]], "Ir_at_the_top": {"height_A": -1.88, "neighbours_A": {"Ir": [2.44, 2.5, 2.56, 2.59, 2.76, 3.09], "Sn": [2.74], "Si": [3.01]}, "next_atom_beyond_those_A": 3.11, "Voronoi_volume_A3": 17.5, "Bader_charge_e": -0.07}, "top_over_its_two_ends_eV": {"r²SCAN": [1.31, 2.27]}, "top_over_the_lowest_form_eV": {"r²SCAN": 3.65}}], "lowest_route_along_[-101]": {"hops_in_a_repeat": 29, "repeat_A": {"[-101]": 6.8, "[1-21]": 11.77}, "highest_hop": 4, "migration_barrier_eV": {"r²SCAN": 3.65, "PBEsol": 3.94, "RPBE": 3.47}}, "lowest_route_along_[1-21]": {"hops_in_a_repeat": 29, "repeat_A": {"[-101]": 6.8, "[1-21]": 11.77}, "highest_hop": 4, "migration_barrier_eV": {"r²SCAN": 3.65, "PBEsol": 3.94, "RPBE": 3.47}}}, {"defect": "Sn as an interstitial, or on a site beside an interstitial Ir atom", "searched": {"PET-MAD": {"starts": 313, "forms": 169, "paths": 549}, "r²SCAN": {"forms": 40, "paths": 14, "further_tops_looked_at": 11}}, "forms": [{"form": "A", "Sn": {"height_A": -0.87, "neighbours_A": {"Ir": [2.65, 2.67, 2.74, 2.77, 2.8, 2.85, 2.89, 2.89, 2.9], "N": [2.99, 3.21]}, "next_atom_beyond_those_A": 3.43, "Voronoi_volume_A3": 17.4, "from_the_nearest_Ir_site_A": 0.24, "Bader_charge_e": 1.04}, "Ir_atom_farthest_off_a_site": {"height_A": 0.93, "neighbours_A": {"N": [1.94, 2.14, 2.22], "Si": [2.36], "Ir": [2.47]}, "next_atom_beyond_those_A": 2.63, "Voronoi_volume_A3": 14.1, "from_the_nearest_Ir_site_A": 2.36}, "Sn_to_that_A": 5.51, "host_atoms_well_off_their_sites": 2, "over_the_lowest_form_eV": {"r²SCAN": 0.0}}, {"form": "B", "Sn": {"height_A": 1.09, "neighbours_A": {"N": [2.54, 2.66, 2.81, 2.87, 2.93, 2.97], "Ir": [2.6, 2.73, 2.81], "Si": [2.74, 2.76, 2.78, 3.07, 3.19, 3.19]}, "next_atom_beyond_those_A": 3.58, "Voronoi_volume_A3": 16.4, "from_the_nearest_Ir_site_A": 2.48, "Bader_charge_e": 0.97}, "over_the_lowest_form_eV": {"r²SCAN": 1.02}}, {"form": "C", "Sn": {"height_A": 0.54, "neighbours_A": {"N": [2.02, 2.07]}, "next_atom_beyond_those_A": 2.37, "Voronoi_volume_A3": 13.4, "from_the_nearest_Ir_site_A": 2.07, "Bader_charge_e": 1.51}, "over_the_lowest_form_eV": {"r²SCAN": 4.15}}], "lowest_form_over_the_lowest_state_of_Sn_here_eV": {"r²SCAN": 0.85, "PBEsol": 0.8, "RPBE": 0.91}, "main_hops": [{"hop": 1, "between_forms": ["B", "C"], "atoms_that_move_A": [["Sn", 3.87]], "Sn_at_the_top": {"height_A": 0.36, "neighbours_A": {"N": [1.95, 2.62], "Ir": [2.34, 2.53, 2.57], "Si": [2.58, 2.61]}, "next_atom_beyond_those_A": 2.76, "Voronoi_volume_A3": 15.3, "Bader_charge_e": 1.2}, "top_over_its_two_ends_eV": {"r²SCAN": [4.6, 1.47]}, "top_over_the_lowest_form_eV": {"r²SCAN": 5.62}}], "lowest_route_along_[-101]": {"hops_in_a_repeat": 14, "repeat_A": {"[-101]": 6.8, "[1-21]": 11.77}, "highest_hop": 1, "migration_barrier_eV": {"r²SCAN": 5.62, "PBEsol": 5.86, "RPBE": 5.16}}, "lowest_route_along_[1-21]": {"hops_in_a_repeat": 14, "repeat_A": {"[-101]": 6.8, "[1-21]": 11.77}, "highest_hop": 1, "migration_barrier_eV": {"r²SCAN": 5.62, "PBEsol": 5.86, "RPBE": 5.16}}}], "result": {"in the perfect crystal": {"carried_in_r²SCAN_by": "Sn in place of Ir, with one Ir vacancy", "activation_energy_eV": {"r²SCAN": 3.88, "PBEsol": 4.21, "RPBE": 3.62}}, "along [-101]": {"carried_in_r²SCAN_by": "Sn in place of Ir, with one Ir vacancy", "activation_energy_eV": {"r²SCAN": 3.83, "PBEsol": 4.23, "RPBE": 3.64}}, "along [1-21]": {"carried_in_r²SCAN_by": "Sn in place of Ir, with one Ir vacancy", "activation_energy_eV": {"r²SCAN": 3.83, "PBEsol": 4.23, "RPBE": 3.64}}, "segregation_energy_eV_negative_if_bound": {"r²SCAN": -1.58, "PBEsol": -1.69, "RPBE": -1.52}, "easiest_top_over_the_lowest_state_in_the_perfect_crystal_eV": {"r²SCAN": 2.25, "PBEsol": 2.54, "RPBE": 2.12}, "easiest_direction_less_the_perfect_crystal_eV": {"r²SCAN": -0.05, "PBEsol": 0.02, "RPBE": 0.02}, "agreement": "In r²SCAN, PBEsol and RPBE the difference is within 0.05 eV of zero.", "with_the_segregation_energy_counted": {"about": "That difference plus the segregation energy is the change in the activation energy of the flux of Sn, while it's dilute and in equilibrium with the perfect crystal. A strongly bound one soon fills its sites, and then gains less.", "easiest_direction_less_the_perfect_crystal_eV": {"r²SCAN": -1.63, "PBEsol": -1.67, "RPBE": -1.5}, "agreement": "The methods agree on the sign. In r²SCAN, PBEsol and RPBE that flux has a lower activation energy along the interface. They span 0.17 eV, or 10% of the largest."}, "log10_rates": {"about": "The common logarithm of (kT/h) exp(−E/kT), per second, with that activation energy as E. The prefactor is assumed, and entropies and correlation are left out, so it may be off by a few powers of ten.", "at_100_C": {"easiest direction": {"r²SCAN": -38.8, "PBEsol": -44.2, "RPBE": -36.3, "spread": 7.9}, "perfect crystal": {"r²SCAN": -39.5, "PBEsol": -44.0, "RPBE": -36.0, "spread": 8.0}}, "at_400_C": {"easiest direction": {"r²SCAN": -15.5, "PBEsol": -18.5, "RPBE": -14.1, "spread": 4.4}, "perfect crystal": {"r²SCAN": -15.9, "PBEsol": -18.4, "RPBE": -14.0, "spread": 4.4}}}}, "structures": {"of": "Sn in place of Ir, with one Ir vacancy, at the interface, relaxed in r²SCAN", "cell_A": [[13.5935, 0.0, 0.0], [-6.7967, 11.7723, 0.0], [-0.6622, -0.2067, 22.9038]], "interface_at_z_A": 11.45, "symbols": "Si Si Si N N N N Si Si Si N N N N Si Si Si N N N N Si Si Si N N N N Si Si Si N N N N Si Si Si N N N N Ir Ir Ir Ir Ir Ir Ir Ir Ir Ir Ir Ir Ir Ir Ir Ir Ir Ir Ir Ir Ir Ir Ir Ir Ir Si Si Si N N N N Si Si Si N N N N Si Si Si N N N N Si Si Si N N N N Si Si Si N N N N Si Si Si N N N N Si Si Si N N N N Si Si Si N N N N Si Si Si N N N N Si Si Si N N N N Si Si Si N N N N Si Si Si N N N N Si Si Si N N N N Si Si Si N N N N Si Si Si N N N N Si Si Si N N N N Si Si Si N N N N Si Si Si N N N N Ir Ir Ir Ir Ir Ir Ir Ir Ir Ir Ir Ir Ir Ir Ir Ir Ir Ir Ir Ir Ir Ir Ir Ir Ir Ir Ir Ir Ir Ir Ir Ir Ir Ir Ir Ir Ir Ir Ir Ir Ir Ir Ir Ir Ir Ir Ir Ir Ir Ir Ir Ir Ir Ir Ir Ir Ir Ir Ir Ir Ir Ir Ir Ir Ir Ir Ir Ir Ir Ir Ir Ir Ir Ir Ir Ir Ir Ir Ir Ir Ir Ir Ir Ir Ir Ir Ir Ir Ir Ir Ir Ir Ir Ir Ir Ir Ir Ir Sn", "lowest_form_A": [[5.61, 6.45, 21.14], [5.18, 9.52, 21.12], [2.74, 7.61, 21.11], [4.51, 7.86, 21.19], [11.26, 1.14, 21.0], [6.98, 1.46, 20.96], [1.95, 9.21, 21.02], [-1.27, 10.36, 20.98], [5.24, 1.58, 21.0], [2.8, -0.15, 21.0], [4.52, 0.0, 20.96], [4.64, 4.96, 21.06], [0.15, 5.29, 21.01], [2.03, 1.41, 20.97], [-1.24, 2.53, 21.11], [-1.59, 5.54, 21.11], [9.57, 3.73, 21.11], [-2.28, 3.93, 21.22], [-2.25, 8.92, 20.96], [6.96, 9.41, 21.05], [8.92, 5.37, 21.01], [7.89, 1.44, 22.43], [1.34, 10.04, 22.41], [10.64, 0.28, 22.38], [8.87, -0.08, 22.37], [2.16, 6.59, 22.36], [6.79, 6.45, 22.38], [4.59, 10.53, 22.36], [1.22, 5.18, 22.38], [1.6, 2.21, 22.44], [4.23, 4.0, 22.45], [2.43, 3.82, 22.38], [-4.42, 10.78, 22.41], [-0.33, 10.41, 22.4], [4.72, 2.36, 22.41], [-5.6, 9.54, 22.44], [8.48, 6.34, 22.39], [-2.73, 8.15, 22.43], [-4.55, 8.06, 22.38], [9.01, 2.8, 22.5], [-0.15, 2.51, 22.5], [-2.12, 6.49, 22.5], [-5.7, 11.15, 1.58], [-0.18, 1.79, 1.44], [-1.62, 4.13, 1.64], [-2.97, 6.34, 1.38], [-4.31, 8.73, 1.58], [-3.0, 11.2, 1.44], [2.47, 1.74, 1.69], [0.95, 4.2, 1.37], [-0.32, 6.56, 1.46], [-1.6, 8.89, 1.68], [-0.25, 11.19, 1.43], [5.17, 1.8, 1.44], [3.69, 4.16, 1.59], [2.48, 6.6, 1.52], [1.13, 8.88, 1.57], [2.54, 11.29, 1.57], [7.84, 1.79, 1.68], [6.49, 4.16, 1.58], [5.15, 6.51, 1.66], [3.84, 8.86, 1.64], [5.26, 11.12, 1.53], [10.74, 1.87, 1.39], [9.22, 4.05, 1.47], [7.77, 6.46, 1.53], [6.52, 8.82, 1.66], [5.82, 6.3, 12.47], [5.28, 9.51, 12.43], [3.26, 6.88, 12.52], [4.8, 7.81, 12.47], [11.6, 1.08, 12.5], [6.88, 1.3, 12.5], [2.18, 9.65, 11.99], [-1.25, 10.2, 12.45], [5.22, 1.72, 12.34], [-4.06, 11.53, 12.33], [4.53, -0.04, 12.27], [4.3, 5.39, 12.65], [0.18, 5.44, 12.53], [2.01, 1.33, 12.42], [-1.14, 2.56, 12.48], [-1.55, 5.5, 12.5], [9.4, 3.75, 12.45], [-2.37, 3.85, 12.51], [-2.21, 8.78, 12.45], [7.05, 9.27, 12.34], [9.02, 5.41, 12.52], [8.0, 1.4, 13.78], [1.63, 10.19, 13.68], [10.9, 0.2, 13.78], [9.12, 0.03, 13.7], [2.28, 6.73, 13.92], [6.68, 6.32, 13.95], [4.8, 10.34, 13.87], [1.19, 5.33, 13.87], [1.55, 2.26, 13.81], [3.98, 4.14, 13.86], [2.25, 3.9, 13.74], [-4.51, 10.71, 13.82], [-0.15, 10.25, 13.79], [4.73, 2.54, 13.83], [-5.53, 9.3, 13.78], [8.43, 6.25, 13.88], [-2.77, 7.98, 13.84], [-4.52, 7.87, 13.81], [8.98, 2.86, 13.88], [-0.17, 2.55, 13.92], [-2.08, 6.37, 13.92], [5.6, 6.38, 15.32], [5.29, 9.46, 15.29], [2.78, 7.67, 15.28], [4.56, 7.83, 15.25], [11.37, 1.03, 15.27], [7.03, 1.42, 15.26], [2.07, 9.3, 15.17], [-1.19, 10.31, 15.24], [5.27, 1.63, 15.24], [-4.01, 11.58, 15.25], [4.56, -0.01, 15.18], [4.55, 4.95, 15.31], [0.22, 5.36, 15.32], [2.05, 1.42, 15.27], [-1.21, 2.48, 15.32], [-1.55, 5.52, 15.33], [9.56, 3.72, 15.3], [-2.27, 3.89, 15.29], [-2.23, 8.87, 15.27], [7.05, 9.29, 15.24], [8.87, 5.35, 15.32], [8.02, 1.43, 16.69], [1.57, 10.14, 16.65], [10.84, 0.18, 16.7], [9.08, -0.01, 16.67], [2.25, 6.83, 16.73], [6.58, 6.39, 16.76], [4.78, 10.32, 16.72], [1.23, 5.37, 16.74], [1.55, 2.3, 16.71], [4.04, 4.1, 16.74], [2.27, 3.93, 16.71], [-4.53, 10.73, 16.69], [-0.2, 10.3, 16.68], [4.78, 2.48, 16.7], [-5.56, 9.28, 16.7], [8.35, 6.22, 16.74], [-2.76, 8.02, 16.71], [-4.52, 7.84, 16.72], [9.05, 2.87, 16.74], [-0.22, 2.47, 16.75], [-2.03, 6.4, 16.76], [5.58, 6.42, 18.2], [5.25, 9.47, 18.18], [2.77, 7.66, 18.18], [4.53, 7.85, 18.2], [11.34, 1.03, 18.14], [7.03, 1.45, 18.13], [2.03, 9.28, 18.12], [-1.21, 10.33, 18.12], [5.26, 1.62, 18.13], [-4.03, 11.58, 18.13], [4.54, -0.01, 18.1], [4.55, 4.96, 18.18], [0.23, 5.38, 18.17], [2.03, 1.44, 18.14], [-1.22, 2.48, 18.19], [-1.54, 5.54, 18.2], [9.56, 3.74, 18.19], [-2.27, 3.92, 18.21], [-2.25, 8.88, 18.14], [7.02, 9.31, 18.15], [8.82, 5.35, 18.18], [8.02, 1.44, 19.57], [1.53, 10.14, 19.57], [10.83, 0.19, 19.58], [9.06, -0.0, 19.61], [2.26, 6.8, 19.61], [6.57, 6.42, 19.64], [4.74, 10.34, 19.61], [1.21, 5.37, 19.6], [1.53, 2.31, 19.58], [4.05, 4.11, 19.62], [2.26, 3.94, 19.64], [-4.54, 10.73, 19.57], [-0.23, 10.33, 19.56], [4.76, 2.49, 19.57], [-5.6, 9.31, 19.6], [8.33, 6.23, 19.6], [-2.78, 8.03, 19.58], [-4.55, 7.86, 19.63], [9.05, 2.89, 19.64], [-0.24, 2.48, 19.64], [-2.04, 6.41, 19.64], [-4.34, 10.41, 3.75], [1.05, 1.0, 3.79], [-0.27, 3.35, 3.8], [-1.62, 5.71, 3.8], [-2.98, 8.05, 3.82], [-1.63, 10.46, 3.75], [3.86, 0.98, 3.74], [2.42, 3.35, 3.83], [1.06, 5.7, 3.63], [-0.26, 8.07, 3.78], [1.1, 10.45, 3.75], [6.49, 0.97, 3.75], [5.13, 3.34, 3.74], [3.76, 5.72, 3.78], [2.42, 8.08, 3.78], [3.83, 10.46, 3.77], [9.26, 1.03, 3.82], [7.88, 3.36, 3.8], [6.51, 5.69, 3.8], [5.16, 8.07, 3.82], [6.54, 10.43, 3.8], [11.96, 1.03, 3.64], [10.6, 3.37, 3.8], [9.26, 5.7, 3.65], [7.9, 8.03, 3.76], [-3.01, 9.64, 5.97], [2.41, 0.22, 5.95], [1.06, 2.58, 6.01], [-0.27, 4.94, 5.97], [-1.63, 7.3, 5.99], [-0.29, 9.65, 5.99], [5.14, 0.23, 6.01], [3.79, 2.57, 5.99], [2.43, 4.94, 5.98], [1.1, 7.29, 5.99], [2.43, 9.65, 5.98], [7.87, 0.23, 5.97], [6.52, 2.57, 5.98], [5.15, 4.91, 5.96], [3.78, 7.29, 6.01], [5.16, 9.64, 6.02], [10.6, 0.21, 5.99], [9.25, 2.6, 6.01], [7.88, 4.95, 5.98], [6.51, 7.28, 6.01], [-5.72, 9.63, 5.98], [-0.3, 0.22, 6.0], [-1.65, 2.56, 5.97], [-3.01, 4.96, 5.99], [-4.38, 7.28, 5.95], [-1.66, 8.93, 8.24], [-3.06, 11.24, 8.13], [2.43, 1.78, 8.18], [1.06, 4.18, 8.19], [-0.28, 6.52, 8.16], [1.06, 8.85, 8.18], [-0.26, 11.26, 8.21], [5.14, 1.79, 8.21], [3.79, 4.13, 8.16], [2.4, 6.49, 8.35], [3.77, 8.85, 8.2], [2.43, 11.21, 8.17], [7.9, 1.82, 8.19], [6.51, 4.14, 8.19], [5.13, 6.47, 8.18], [6.5, 8.85, 8.21], [5.14, 11.18, 8.31], [10.62, 1.81, 8.21], [9.25, 4.18, 8.22], [7.88, 6.53, 8.26], [-4.37, 8.84, 8.21], [-5.75, 11.24, 8.21], [-0.29, 1.77, 8.26], [-1.62, 4.16, 8.15], [-3.06, 6.56, 8.2], [-0.3, 8.06, 10.35], [-1.7, 10.72, 10.3], [0.92, 5.69, 10.56], [2.3, 8.0, 10.7], [1.08, 10.39, 10.43], [6.74, 1.02, 10.42], [5.2, 3.22, 10.43], [3.78, 5.58, 10.48], [5.06, 7.99, 10.33], [3.73, 10.34, 10.67], [9.28, 1.01, 10.33], [7.94, 3.38, 10.4], [6.52, 5.69, 10.38], [7.82, 8.12, 10.51], [6.51, 10.41, 10.5], [11.87, 0.95, 10.47], [10.67, 3.43, 10.42], [9.2, 5.83, 10.51], [-2.96, 8.24, 10.53], [-4.41, 10.45, 10.3], [1.08, 1.0, 10.44], [-0.28, 3.28, 10.39], [-1.7, 5.83, 10.25], [2.54, 3.18, 10.68]], "top_of_the_easiest_route_A": [[5.61, 6.45, 21.14], [5.18, 9.52, 21.12], [2.74, 7.61, 21.11], [4.51, 7.86, 21.19], [11.26, 1.14, 21.0], [6.98, 1.46, 20.96], [1.95, 9.21, 21.02], [-1.27, 10.36, 20.98], [5.24, 1.58, 21.0], [2.8, -0.15, 21.0], [4.52, 0.0, 20.96], [4.64, 4.96, 21.06], [0.15, 5.29, 21.01], [2.03, 1.41, 20.97], [-1.24, 2.53, 21.11], [-1.59, 5.54, 21.11], [9.57, 3.73, 21.11], [-2.28, 3.93, 21.22], [-2.25, 8.92, 20.96], [6.96, 9.41, 21.05], [8.92, 5.37, 21.01], [7.89, 1.44, 22.43], [1.34, 10.04, 22.41], [10.64, 0.28, 22.38], [8.87, -0.08, 22.37], [2.16, 6.59, 22.36], [6.79, 6.45, 22.38], [4.59, 10.53, 22.36], [1.22, 5.18, 22.38], [1.6, 2.21, 22.44], [4.23, 4.0, 22.45], [2.43, 3.82, 22.38], [-4.42, 10.78, 22.41], [-0.33, 10.41, 22.4], [4.72, 2.36, 22.41], [-5.6, 9.54, 22.44], [8.48, 6.34, 22.39], [-2.73, 8.15, 22.43], [-4.55, 8.06, 22.38], [9.01, 2.8, 22.5], [-0.15, 2.51, 22.5], [-2.12, 6.49, 22.5], [-5.7, 11.15, 1.58], [-0.18, 1.79, 1.44], [-1.62, 4.13, 1.64], [-2.97, 6.34, 1.38], [-4.31, 8.73, 1.58], [-3.0, 11.2, 1.44], [2.47, 1.74, 1.69], [0.95, 4.2, 1.37], [-0.32, 6.56, 1.46], [-1.6, 8.89, 1.68], [-0.25, 11.19, 1.43], [5.17, 1.8, 1.44], [3.69, 4.16, 1.59], [2.48, 6.6, 1.52], [1.13, 8.88, 1.57], [2.54, 11.29, 1.57], [7.84, 1.79, 1.68], [6.49, 4.16, 1.58], [5.15, 6.51, 1.66], [3.84, 8.86, 1.64], [5.26, 11.12, 1.53], [10.74, 1.87, 1.39], [9.22, 4.05, 1.47], [7.77, 6.46, 1.53], [6.52, 8.82, 1.66], [5.82, 6.3, 12.48], [5.28, 9.51, 12.43], [3.26, 6.89, 12.53], [4.81, 7.81, 12.47], [11.56, 1.09, 12.5], [6.78, 1.34, 12.66], [2.2, 9.64, 12.0], [-1.27, 10.17, 12.46], [5.13, 1.74, 12.46], [-4.08, 11.52, 12.35], [4.51, -0.07, 12.33], [4.29, 5.39, 12.67], [0.18, 5.41, 12.52], [1.98, 1.32, 12.41], [-1.15, 2.56, 12.48], [-1.55, 5.5, 12.49], [9.41, 3.74, 12.47], [-2.37, 3.85, 12.5], [-2.24, 8.76, 12.45], [7.05, 9.28, 12.34], [9.02, 5.4, 12.54], [7.97, 1.41, 13.85], [1.62, 10.19, 13.68], [10.88, 0.2, 13.78], [9.09, 0.04, 13.72], [2.26, 6.74, 13.92], [6.67, 6.31, 13.96], [4.78, 10.34, 13.86], [1.18, 5.33, 13.87], [1.54, 2.28, 13.79], [3.93, 4.16, 13.89], [2.22, 3.91, 13.77], [-4.52, 10.7, 13.84], [-0.16, 10.23, 13.79], [4.65, 2.55, 13.91], [-5.54, 9.29, 13.79], [8.42, 6.24, 13.88], [-2.78, 7.96, 13.85], [-4.53, 7.86, 13.82], [8.97, 2.86, 13.9], [-0.18, 2.54, 13.92], [-2.07, 6.36, 13.92], [5.59, 6.39, 15.33], [5.28, 9.46, 15.29], [2.77, 7.67, 15.28], [4.55, 7.83, 15.25], [11.35, 1.03, 15.27], [7.01, 1.44, 15.33], [2.07, 9.3, 15.17], [-1.2, 10.3, 15.24], [5.25, 1.63, 15.29], [-4.02, 11.58, 15.25], [4.56, -0.01, 15.2], [4.53, 4.97, 15.33], [0.21, 5.37, 15.33], [2.04, 1.43, 15.26], [-1.22, 2.47, 15.31], [-1.56, 5.52, 15.34], [9.56, 3.72, 15.32], [-2.27, 3.89, 15.29], [-2.24, 8.86, 15.27], [7.04, 9.29, 15.25], [8.87, 5.35, 15.34], [8.02, 1.43, 16.73], [1.56, 10.15, 16.65], [10.84, 0.18, 16.7], [9.07, -0.0, 16.69], [2.24, 6.83, 16.73], [6.58, 6.39, 16.77], [4.77, 10.33, 16.72], [1.22, 5.37, 16.74], [1.54, 2.3, 16.7], [4.03, 4.11, 16.76], [2.26, 3.93, 16.73], [-4.54, 10.73, 16.7], [-0.21, 10.3, 16.68], [4.76, 2.49, 16.73], [-5.57, 9.28, 16.7], [8.35, 6.22, 16.75], [-2.76, 8.03, 16.72], [-4.53, 7.85, 16.73], [9.06, 2.88, 16.76], [-0.22, 2.47, 16.75], [-2.04, 6.4, 16.76], [5.57, 6.42, 18.21], [5.24, 9.47, 18.18], [2.76, 7.67, 18.18], [4.53, 7.85, 18.2], [11.34, 1.03, 18.15], [7.02, 1.45, 18.16], [2.03, 9.29, 18.12], [-1.22, 10.33, 18.12], [5.25, 1.62, 18.16], [-4.03, 11.58, 18.14], [4.53, -0.0, 18.11], [4.54, 4.97, 18.19], [0.22, 5.39, 18.17], [2.02, 1.44, 18.14], [-1.23, 2.48, 18.19], [-1.55, 5.54, 18.2], [9.56, 3.74, 18.2], [-2.27, 3.92, 18.22], [-2.25, 8.88, 18.14], [7.02, 9.31, 18.15], [8.82, 5.35, 18.18], [8.02, 1.44, 19.59], [1.53, 10.14, 19.57], [10.83, 0.19, 19.58], [9.06, -0.0, 19.62], [2.26, 6.8, 19.61], [6.57, 6.43, 19.64], [4.74, 10.34, 19.61], [1.21, 5.37, 19.6], [1.53, 2.31, 19.58], [4.04, 4.12, 19.63], [2.26, 3.94, 19.64], [-4.55, 10.74, 19.57], [-0.23, 10.33, 19.56], [4.75, 2.49, 19.58], [-5.6, 9.31, 19.6], [8.33, 6.23, 19.61], [-2.78, 8.03, 19.58], [-4.55, 7.86, 19.64], [9.05, 2.89, 19.64], [-0.24, 2.48, 19.64], [-2.04, 6.41, 19.64], [-4.34, 10.39, 3.73], [1.06, 1.0, 3.78], [-0.27, 3.36, 3.78], [-1.61, 5.71, 3.79], [-2.98, 8.03, 3.8], [-1.63, 10.46, 3.75], [3.86, 0.97, 3.74], [2.42, 3.36, 3.82], [1.07, 5.7, 3.64], [-0.26, 8.07, 3.79], [1.1, 10.45, 3.74], [6.49, 0.97, 3.74], [5.14, 3.34, 3.75], [3.77, 5.71, 3.78], [2.43, 8.08, 3.77], [3.83, 10.46, 3.77], [9.26, 1.03, 3.81], [7.89, 3.37, 3.8], [6.52, 5.68, 3.78], [5.16, 8.06, 3.83], [6.54, 10.42, 3.8], [11.97, 1.03, 3.63], [10.61, 3.37, 3.81], [9.27, 5.69, 3.65], [7.9, 8.03, 3.76], [-3.0, 9.62, 5.93], [2.42, 0.22, 5.94], [1.06, 2.58, 5.98], [-0.25, 4.93, 5.97], [-1.62, 7.29, 5.98], [-0.28, 9.65, 5.98], [5.15, 0.26, 6.01], [3.8, 2.55, 5.96], [2.46, 4.94, 5.99], [1.11, 7.28, 5.98], [2.43, 9.65, 5.98], [7.86, 0.24, 5.97], [6.5, 2.55, 6.0], [5.14, 4.88, 5.98], [3.79, 7.28, 6.02], [5.17, 9.64, 6.02], [10.61, 0.21, 5.98], [9.27, 2.6, 5.99], [7.88, 4.94, 5.99], [6.51, 7.26, 6.01], [-5.72, 9.63, 5.96], [-0.3, 0.21, 5.99], [-1.63, 2.56, 5.96], [-2.99, 4.95, 5.98], [-4.37, 7.27, 5.94], [-1.65, 8.91, 8.22], [-3.08, 11.17, 8.06], [2.37, 1.77, 8.13], [1.09, 4.16, 8.2], [-0.27, 6.52, 8.16], [1.07, 8.84, 8.16], [-0.28, 11.24, 8.15], [3.82, 4.07, 8.18], [2.41, 6.5, 8.36], [3.78, 8.84, 8.2], [2.44, 11.22, 8.16], [7.92, 1.82, 8.16], [6.54, 4.13, 8.16], [5.14, 6.45, 8.18], [6.5, 8.84, 8.22], [5.14, 11.17, 8.31], [10.65, 1.81, 8.18], [9.28, 4.17, 8.19], [7.9, 6.53, 8.25], [-4.36, 8.82, 8.21], [-5.76, 11.22, 8.2], [-0.3, 1.76, 8.24], [-1.61, 4.16, 8.15], [-3.05, 6.55, 8.19], [-0.3, 8.07, 10.34], [-1.71, 10.76, 10.31], [4.38, 1.36, 9.57], [2.51, 3.25, 10.3], [0.95, 5.65, 10.55], [2.31, 7.98, 10.7], [1.15, 10.34, 10.38], [5.26, 3.4, 10.6], [3.8, 5.56, 10.49], [5.06, 7.99, 10.33], [3.76, 10.34, 10.66], [9.43, 0.98, 10.33], [7.98, 3.46, 10.36], [6.54, 5.72, 10.38], [7.85, 8.14, 10.51], [6.54, 10.42, 10.49], [11.98, 0.94, 10.48], [10.69, 3.43, 10.41], [9.22, 5.84, 10.53], [-2.95, 8.24, 10.53], [-4.41, 10.45, 10.29], [1.11, 1.01, 10.5], [-0.21, 3.27, 10.41], [-1.69, 5.84, 10.25], [6.9, 1.02, 10.59]]}, "run_times": ["search for forms and paths on the learned potential PET-MAD, 25 runs (107 to 294 atoms): 2 to 4,527 s each on 8 vCPUs (AMD EPYC, AMD EPYC 9755, Intel Xeon).", "search for forms and paths on the learned potential PET-MAD, 3 runs (292 to 294 atoms): 187 to 29,979 s each on 16 vCPUs (AMD EPYC, AMD EPYC 9755).", "force constants on the learned potential PET-MAD, from which DFT's optimiser starts, 28 runs (292 to 294 atoms): 91 to 1,174 s each on 8 vCPUs (AMD EPYC, AMD EPYC 9755, Intel Xeon).", "r²SCAN relaxations of forms, paths and saddles in the DFT code, 35 runs (292 to 294 atoms): 24 to 644 s each on one H100.", "r²SCAN single point, with a search for lower electronic states, in the DFT code, 21 runs (107 to 294 atoms): 47 to 129 s each on one H100.", "PBEsol stresses of the perfect crystal, for its lattice, in the DFT code (1 atoms): 5 s on 16 vCPUs (AMD EPYC).", "PBEsol single point, with a search for lower electronic states, in the DFT code, 10 runs (107 to 294 atoms): 21 to 62 s each on one H100.", "RPBE stresses of the perfect crystal, for its lattice, in the DFT code (1 atoms): 5 s on 16 vCPUs (AMD EPYC).", "RPBE single point, with a search for lower electronic states, in the DFT code, 10 runs (107 to 294 atoms): 22 to 77 s each on one H100.", "r²SCAN single point, with a search for lower electronic states, in the DFT code, 2 runs (108 to 293 atoms): 49 to 99 s each on one H200.", "PBEsol single point, with a search for lower electronic states, in the DFT code, 2 runs (108 to 293 atoms): 20 to 51 s each on one H200.", "RPBE single point, with a search for lower electronic states, in the DFT code, 2 runs (108 to 293 atoms): 27 to 45 s each on one H200.", "r²SCAN relaxations of forms, paths and saddles in the DFT code, 5 runs (107 to 108 atoms): 376 to 874 s each on 8 vCPUs (AMD EPYC 9755)."]}